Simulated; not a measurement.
{"formula": "La2Mg12In7", "space_group": "P-3", "property": "plasma frequency and Fermi velocity", "method": {"name": "r²SCAN", "program": "The DFT code and BoltzTraP2 26.3.1", "known_error": "In our tests on 28 metals, its plasma frequencies missed the measured ones by 13% in the median and were mostly too high, most of all in the magnets Fe and FeSn, at 1.7 and 2.6 times the measured."}, "notes": ["BoltzTraP2 interpolated the bands from 1495 irreducible k-points. The sums over the Fermi surface are at 300 K, without spin–orbit coupling. The plasma frequency is Drude's, unscreened. All electrons are taken to have one mean free path λ, which isn't calculated. Correlations that make electrons heavier are left out."], "values": {"plasma_frequency_eV": 3.05, "rms_fermi_velocity_1e5_m_per_s": 4.79, "resistivity_times_mean_free_path_1e-16_ohm_m2": 26.7, "lowest_plasma_frequency_eV": 2.48, "highest_plasma_frequency_eV": 3.96, "resistivity_times_mean_free_path_along_best_axis_1e-16_ohm_m2": 16.9, "resistivity_times_mean_free_path_along_worst_axis_1e-16_ohm_m2": 37.5}, "structure": {"cell": {"a": 11.604, "c": 4.534}, "sites": [["La", "2d", "1/3", "2/3", 0.2384], ["Mg", "6g", 0.042, 0.4283, 0.7495], ["Mg", "6g", 0.1111, 0.2676, 0.2503], ["In", "1a", 0, 0, 0], ["In", "6g", 0.1343, 0.7103, 0.7459]], "relaxed_in": "r²SCAN", "starting_structure": "a calculated one from the Alexandria database"}, "ground_state": {"method": "r²SCAN", "program": "dft", "energy_above_hull_meV_per_atom": 31, "magnetic_order": "none"}, "notes_on_the_results": {"notes": ["The plasma frequency is 2.48 eV in the ab plane and 3.96 along c, with a root mean square of 3.05. On their own k-mesh, these sums have 0.39 states per eV and atom at the Fermi level.", "The resistivity times λ is 37.5 × 10⁻¹⁶ Ω m² in the ab plane and 16.9 along c, with a harmonic mean of 26.7."]}, "run_times": {"this_property": ["r²SCAN single point with band energies, 9 runs (21 atoms, 84 k-points): from 11 s (bands at 32 k-points) to 2.6 min (bands at 1,495 k-points) on 16 vCPUs, summing to 9.4 min.", "BoltzTraP2, band interpolation and Boltzmann transport, 5 runs (21 atoms, 11 bands): from 2 s (32 irreducible k-points) to 13 s (1,495 irreducible k-points) on 4 vCPUs (AMD EPYC), summing to 26 s.", "Together these used 2.5 vCPU-hours."]}}